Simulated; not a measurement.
{"formula": "Ca2NiIrO6", "space_group": "C2/m", "property": "magnetic ordering temperature, exchange couplings and magnons", "method": {"name": "r²SCAN linear response, with a classical Monte Carlo", "program": "The DFT code and UppASD 6.0.2"}, "notes": ["These values belong to the calculated collinear order, which may well not be the real one, and another order would have others.", "The spins are turned slightly, with all the electrons free to relax, and the energy is mapped on E = −Σ J e·e over pairs of unit vectors, so a positive J favours parallel spins.", "The response leaves out the U with which the crystal was relaxed.", "The model leaves out anisotropy, which can hold a collinear order against a small gain.", "The Curie–Weiss temperature is much rougher than an ordering temperature, and can have the wrong sign where couplings compete.", "A coupling's neighbours are the number of such pairs that an atom of its first site has, on average.", "An element's sites are numbered as they come in the structure.", "The values leave out spin–orbit coupling.", "The remaining notes are on the crystal's structure and ground state.", "With spin–orbit coupling a gap in r²SCAN+U is usually too narrow, so it needn't be nearer the real one than the gap without.", "The magnetic orders were compared without spin–orbit coupling, which is strong on Ir, and can change which is lowest.", "r²SCAN+U can choose the wrong magnetic order, or give one to a crystal that really has none."], "caution": "Some of these results are doubtful; see the notes after them.", "structure": {"cell": {"a": 9.39, "b": 5.426, "c": 5.494, "beta": 125.26}, "sites": [["Ca", "4i", 0.2498, 0, 0.7338], ["Ni", "2a", 0, 0, 0], ["Ir", "2d", 0, 0.5, 0.5], ["O", "4i", 0.2593, 0, 0.1606], ["O", "8j", 0.0548, 0.254, 0.3132]], "relaxed_in": "r²SCAN+U (U = 2.4 eV on Ni)", "starting_structure": "a calculated one from the Alexandria database"}, "values": {"neel_temperature_K": null, "mean_field_temperature_K": null, "curie_weiss_temperature_K": -110, "model_keeps_the_order": false, "magnon_bandwidth_meV": null, "mean_spins_with_what_they_induce_μB": {"Ni": 1.85, "Ir": 2.74}, "chief_couplings": [{"pair": "Ni–Ir", "distance_Å": 3.83, "neighbours": 1, "spins": "opposed", "J_meV": -8.8}, {"pair": "Ni–Ir", "distance_Å": 3.83, "neighbours": 1, "spins": "parallel", "J_meV": 1.3}, {"pair": "Ni–Ir", "distance_Å": 3.86, "neighbours": 2, "spins": "parallel", "J_meV": 8.3}, {"pair": "Ni–Ir", "distance_Å": 3.86, "neighbours": 2, "spins": "opposed", "J_meV": -5.5}, {"pair": "Ni–Ni", "distance_Å": 5.42, "neighbours": 4, "spins": "parallel", "J_meV": -0.6}, {"pair": "Ni–Ni", "distance_Å": 5.42, "neighbours": 2, "spins": "parallel", "J_meV": 0.2}, {"pair": "Ni–Ni", "distance_Å": 7.67, "neighbours": 2, "spins": "opposed", "J_meV": -2.4}, {"pair": "Ni–Ni", "distance_Å": 7.72, "neighbours": 4, "spins": "opposed", "J_meV": -4.1}, {"pair": "Ir–Ir", "distance_Å": 5.42, "neighbours": 2, "spins": "parallel", "J_meV": -6.0}, {"pair": "Ir–Ir", "distance_Å": 5.42, "neighbours": 4, "spins": "parallel", "J_meV": -0.2}, {"pair": "Ir–Ir", "distance_Å": 5.46, "neighbours": 4, "spins": "opposed", "J_meV": -2.3}]}, "ground_state": {"method": "r²SCAN+U", "program": "dft", "energy_above_hull_meV_per_atom": 26, "magnetic_order": "antiferromagnetic"}, "notes_on_the_results": {"notes": ["In this calculation it is an insulator. The moments on O1 (0.20 μB) and O2 (0.23 μB) count as induced, and not as spins. Induced moments are by Hirshfeld's partitioning.", "All of one atom's couplings add up to: Ni +58.1, Ir +37.7 meV. In such a sum each counts as positive where it favours this order. The model fades them out between 7 and 14 Å, and each sum is of the faded ones, though the chief couplings are given whole. Pairs that the crystal's symmetry relates have different couplings in this order, which no Heisenberg model on a rigid lattice would give. The couplings are therefore averaged for all but the magnons, and then add up to: Ni +19.9, Ir −0.42 meV. In the model, parallel spins lie 19 meV per spin above this order, with the structure held.", "Cooled in UppASD, the model ends in a spiral or canted state, 5.8 meV per spin below this order. That gain is 54.3% of the cooled state's energy. In that state the Ni–Ir pairs at 3.83 Å that are parallel in this order have a mean cosine of −0.84, and the Ir–Ir pairs at 5.42 Å that are parallel in this order have a mean cosine of −0.44.", "In a classical Monte Carlo (UppASD) the cooled state orders at 48 K, against 88 K in mean field. Since that state isn't the collinear order that was calculated, neither of its temperatures is given as a value. Couplings from small turns may not hold so far from the calculated order, so they suggest only that turning some spins would lower it.", "The response is on a k-mesh of 108 points, with a smearing of 0.05 eV.", "With the same couplings, quantum spins that all had one S would have mean-field and Curie–Weiss temperatures (S + 1)/S times as large as these classical ones. But the model's moments differ in size, and if the real spins do too, no such factor holds.", "For Cr, Mn, Fe and Ni, r²SCAN's couplings are usually too strong (judging by Alaei et al., arXiv:2504.15764). Classical spins order too low, which partly hides that in the temperature.", "The remaining notes are on the crystal's structure and ground state.", "The crystal lies 26 meV per atom above another structure of this formula, one from the Materials Project in space group P2_1/c.", "In its magnetic order, a distortion shifts atoms by up to 0.03 Å, which is averaged out in the structure that is given.", "The crystal has moments on Ir, which has no U, and in our tests on such compounds the gap in r²SCAN+U was typically a third of HSE06's."]}, "run_times": {"this_property": ["r²SCAN single point (20 atoms, 64 k-points, spin-polarised, light settings): 8 s on 16 vCPUs (AMD EPYC).", "r²SCAN single point with exchange couplings (20 atoms, 108 k-points, spin-polarised): 7.2 min on 16 vCPUs (Intel Xeon).", "UppASD, classical Heisenberg Monte Carlo temperature scan with the model's ground state and spin waves (4 spins and 400 couplings per cell, supercells of some thousands of spins): 3.6 min on 2 vCPUs (AMD EPYC).", "Together these used 2.1 vCPU-hours."]}}